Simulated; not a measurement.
{"property": "how strain changes a hop's barrier", "host": "wurtzite AlN", "formula": "AlN", "defect": "an interstitial Zr", "symbol": "Zr_i", "method": "Plane-wave PAW DFT, in a supercell of 160 sites with one k-point away from Γ, Gaussian smearing of 0.01 eV and no symmetry, at 0 K and without vibrations, dispersion or spin–orbit coupling. The starts are the lowest form and the highest saddle of the lowest path for long-range travel that a search with elastic bands had found in r²SCAN, without strain and with an older build. r²SCAN relaxed the atoms to 0.005 eV/Å without strain, and to 0.01 at each strain of the series. The saddle, to twice those forces, came from a minimum-mode search that tested its curvature and order once but not its ends, and was mostly followed by relaxations across that mode and our own Newton steps along it. HSE06 and PBEsol each moved the atoms again, without strain. Each method has its own lattice and elastic constants, and its cutoff's middle is 570 eV in r²SCAN, 510 eV in HSE06 and 510 eV in PBEsol. Each relaxed cell was searched for lower electronic states. A strained one starts from the unstrained structure and magnetic order, so another form may come lower under strain. Dipoles come from the stress less the perfect supercell's, averaged over the defect's own symmetry. Charged formation energies have Kumagai and Oba's correction, with r²SCAN's static permittivity and its slope in the strain. Their dipoles take the band edge's own slope, in place of the program's estimated offset. A barrier is a plain difference of energies.", "known_error": "This kind missed its check against measurements. The main methods missed five measured migration volumes, all small, by 93% of their mean size on average. Only one was in a host with a gap, germanium, where r²SCAN has the right sign but over twice the size. No saddle's anisotropy was checked. A migration volume can depend on the supercell's size, mostly in oxides and Ge. In r²SCAN a larger supercell changed 13 of 77 migration volumes by over 10% and 0.5 Å³, with a median of 19% among those. Ten of them were among the 32 in oxides, and two among the five in Ge.", "definitions": "Strain and stress are positive in tension. The conventional cell's a lies along x and its b in the plane of x and y, and tensors are listed as xx, yy, zz, yz, xz and xy. The elastic dipole is minus the formation energy's slope in the strain, with the atoms' chemical potentials fixed. The relaxation volume is that energy's slope in the pressure, where 1 Å³ is 6.24 meV/GPa. It's the crystal's change of volume at a fixed number of sites. An atom's listed neighbours are only its nearest, and may leave out bonds that are over about a tenth longer. A charged defect's values depend on where its electrons go, and have the Fermi level tied to the valence band's top unless they name the conduction band. Where a strain splits either edge, dipoles and slopes take its mean. The barrier is the saddle's energy over the lowest form's, which needn't lie beside it, and leaves out the defect's formation. The migration dipole is the saddle's less the mean over the lowest form's orientations, and a positive migration volume means that pressure raises the barrier. Under biaxial strain the crystal is a film on the named plane with a free face, and under uniaxial stress a bar along the named direction with free sides, both by linear elasticity. Slopes are for the printed orientation under each equivalent plane or direction. The series takes at each sign the one that lowers the energy most, as if the defect could turn, and does so for the form and the saddle separately, so it gives the easiest copy of this hop, which needn't be enough for long-range travel. The barrier's slopes hold only while a strain splits the lowest form's orientations by less than kT.", "notes": ["In its lowest form the added Zr has taken a site of Al, and the atom between the sites is the Al that it ousted.", "This charge needn't be the stable one at a given Fermi level.", "Without strain, one such path runs only within one plane, or any equivalent one, and the search found none as low that spreads further.", "In r²SCAN the search for lower electronic states lowered the saddle by 0.06 eV, and the values are for that lower state."], "host_crystal": {"space_group": "P6_3mc", "a_b_c_Å": {"r²SCAN": [3.107, 3.107, 4.979], "HSE06": [3.105, 3.105, 4.968], "PBEsol": [3.113, 3.113, 4.982]}, "volume_per_atom_Å3": {"r²SCAN": 10.41, "HSE06": 10.37, "PBEsol": 10.45}, "bulk_modulus_GPa": {"r²SCAN": 210, "HSE06": 212, "PBEsol": 200}, "elastic_constants_in_r²SCAN_GPa": {"C11": 407, "C12": 137, "C13": 105, "C33": 383, "C44": 123, "C66": 135}, "band_gap_eV": {"r²SCAN": 4.91, "HSE06": 5.62, "PBEsol": 4.11}, "gap_under_pressure_meV_per_GPa": {"r²SCAN": 42.1, "HSE06": 43.7, "PBEsol": 41.2}}, "lowest_form": {"charge": 2, "net_spin_μB": 0, "structure_in_r²SCAN": {"point_group_within_0.1_Å": "m", "in_words": "One Zr has 3 N at 2.06 to 2.10 Å, 2 N at 2.45 to 2.55 Å, 1 Al at 2.48 Å and 3 Al at 2.86 to 2.87 Å, and lies 0.51 Å from a site of Al, which in the perfect crystal has 4 neighbours at a mean 1.89 Å. One Al lies between the sites, with 3 N at 1.84 Å, 5 Al at 2.39 to 2.42 Å and 1 Zr at 2.48 Å. The host's other largest moves are N by 0.37 Å and N by 0.37 Å.", "nearest_atoms_Å": ["Zr -0.72 -0.42 -0.92", "Al 0.73 0.42 0.92", "N -0.75 -0.43 1.63", "N 2.25 -0.42 1.52", "N 0.76 2.16 1.53", "N 0.96 -1.57 -1.22", "N -0.87 1.62 -1.22", "N -2.54 -1.47 -1.05", "Al 0.74 -1.56 2.26", "Al -0.97 1.42 2.27", "Al 2.47 1.43 2.25", "Al 2.35 -0.49 -0.62", "Al 0.76 2.29 -0.62", "N -0.80 -0.46 -3.37", "Al -2.46 -1.42 -2.96", "Al 0.85 -1.45 -3.08", "Al -0.83 1.46 -3.08"]}, "Bader_charges_and_volumes_in_r²SCAN": "Zr +1.83 e and 12.4 Å³; Al +1.64 e and 6.2 Å³; the perfect host's Al +2.50 e and 3.7 Å³; the perfect host's N -2.50 e and 17.1 Å³", "elastic_dipole_eV": {"r²SCAN": [23.6, 23.8, 44.3, -0.3, -0.6, -0.2], "HSE06": [23.1, 23.4, 42.9, -0.4, -0.7, -0.3], "PBEsol": [21.9, 22.2, 41.1, -0.4, -0.7, -0.3]}, "relaxation_volume_Å3": {"r²SCAN": 24.0, "HSE06": 23.2, "PBEsol": 23.4}, "relaxation_volume_with_the_Fermi_level_at_the_conduction_band_Å3": {"r²SCAN": 37.5, "HSE06": 37.2, "PBEsol": 36.6}}, "saddle": {"charge": 2, "net_spin_μB": 0, "structure_in_r²SCAN": {"point_group_within_0.1_Å": "1", "in_words": "One Zr has 2 N at 2.05 to 2.06 Å, 1 N at 2.27 Å, 1 Al at 2.43 Å and 4 Al at 2.68 to 2.83 Å, and lies 0.81 Å from a site of Al, which in the perfect crystal has 4 neighbours at a mean 1.89 Å. One Al lies between the sites, with 3 N at 1.83 to 1.99 Å, 1 Zr at 2.43 Å and 4 Al at 2.44 to 2.47 Å. The host's other largest moves are N by 0.43 Å, N by 0.39 Å and Al by 0.34 Å. The largest moments, in μB, are 0.13 on Zr.", "nearest_atoms_Å": ["Al 0.95 -0.20 -0.74", "Zr -0.95 0.20 0.74", "N 1.44 1.53 -0.41", "N -0.29 -1.61 -0.47", "N 2.62 -1.17 -0.30", "N -0.34 0.53 2.66", "N -2.08 1.56 -0.30", "Al 1.35 1.61 -2.32", "Al 2.89 0.66 0.46", "Al 1.22 -2.34 0.45", "Al -0.39 -1.46 -2.38", "Al -3.57 0.60 0.37", "Al -1.90 -2.32 0.27", "Al -1.94 1.50 3.03", "Al -0.27 -1.31 3.04"]}, "Bader_charges_and_volumes_in_r²SCAN": "Zr +1.31 e and 14.9 Å³; Al +2.34 e and 4.0 Å³", "elastic_dipole_eV": {"r²SCAN": [17.7, 23.2, 40.5, 3.9, -1.7, 0.9], "HSE06": [17.2, 22.6, 39.0, 3.8, -2.0, 0.8], "PBEsol": [16.0, 21.2, 37.6, 3.4, -2.0, 0.4]}, "relaxation_volume_Å3": {"r²SCAN": 21.4, "HSE06": 20.5, "PBEsol": 20.6}, "relaxation_volume_with_the_Fermi_level_at_the_conduction_band_Å3": {"r²SCAN": 34.9, "HSE06": 34.5, "PBEsol": 33.8}}, "hop": {"largest_moves_between_its_ends": "Al by (-1.3, 0.9, 0.4) Å and Zr by (-0.8, -0.8, 0.6) Å", "barrier_eV": {"r²SCAN": 2.1, "HSE06": 2.11, "PBEsol": 2.02}, "migration_dipole_eV": {"r²SCAN": [-5.9, -0.5, -3.9, 3.9, -1.7, 0.9], "HSE06": [-6.0, -0.6, -3.9, 3.8, -2.0, 0.8], "PBEsol": [-6.0, -0.9, -3.5, 3.4, -2.0, 0.4]}, "migration_volume_Å3": {"r²SCAN": -2.6, "HSE06": -2.7, "PBEsol": -2.8}, "slopes_of_the_barrier": {"meV_per_%_of_biaxial_strain": {"(0 0 1)": {"r²SCAN": 43, "HSE06": 44, "PBEsol": 47}}, "meV_per_%_of_strain_under_uniaxial_stress": {"[1 0 0]": {"r²SCAN": 50, "HSE06": 50, "PBEsol": 50}, "[1 1 0]": {"r²SCAN": -12, "HSE06": -11, "PBEsol": -5}, "[0 1 0]": {"r²SCAN": 8, "HSE06": 7, "PBEsol": 4}}}, "classical_rates_with_an_assumed_prefactor_of_1e13_per_s": {"at_400_°C": {"log10_of_hops_per_s": {"r²SCAN": -2.7, "HSE06": -2.8, "PBEsol": -2.1}, "factor_at_1_GPa_of_pressure": {"r²SCAN": 1.3, "HSE06": 1.3, "PBEsol": 1.3}, "range_of_the_methods_in_decades": 0.7}, "at_1000_°C": {"log10_of_hops_per_s": {"r²SCAN": 4.7, "HSE06": 4.6, "PBEsol": 5.0}, "factor_at_1_GPa_of_pressure": {"r²SCAN": 1.2, "HSE06": 1.2, "PBEsol": 1.2}, "range_of_the_methods_in_decades": 0.4}}}, "agreement_of_the_methods": "Each of the defect's volumes and slopes has 3 methods. Of the 8 that aren't close to zero, they agree on every sign, and their range is a median 4% of the largest size.", "series_in_r²SCAN": {"hydrostatic_pressure": {"volume_change_%": [-1.5, 0.0, 1.5], "pressure_GPa": [3.24, 0.0, -3.05], "lowest_form": {"mean_distance_from_Zr_to_its_3_nearest_N_Å": [2.071, 2.077, 2.084]}, "saddle": {"mean_distance_from_Zr_to_its_3_nearest_N_Å": [2.115, 2.122, 2.129]}, "barrier_eV": [2.042, 2.097, 2.146]}, "biaxial_strain_on_(0 0 1)": {"strain_%": [-2.0, -1.0, 0.0, 1.0, 2.0], "stress_GPa": [-10.58, -5.08, 0.0, 4.68, 8.97], "volume_change_per_unit_strain": 1.45, "lowest_form": {"mean_distance_from_Zr_to_its_3_nearest_N_Å": [2.049, 2.063, 2.077, 2.092, 2.106]}, "saddle": {"mean_distance_from_Zr_to_its_3_nearest_N_Å": [2.113, 2.118, 2.122, 2.127, 2.132]}, "barrier_eV": [1.984, 2.047, 2.097, 2.133, 2.154]}, "uniaxial_stress_along_[1 0 0]_unless_another_is_named": {"strain_%": [-1.0, 0.0, 1.0], "stress_GPa": [-3.56, 0.0, 3.39], "volume_change_per_unit_strain": 0.52, "lowest_form": {"direction": ["[1 0 0]", null, "[0 1 0]"], "mean_distance_from_Zr_to_its_3_nearest_N_Å": [2.072, 2.077, 2.083]}, "saddle": {"direction": ["[1 0 0]", null, "[1 1 0]"], "mean_distance_from_Zr_to_its_3_nearest_N_Å": [2.121, 2.122, 2.121]}, "barrier_eV": [2.046, 2.097, 2.087]}}, "run_times": ["r²SCAN relaxation and search for lower states of the perfect supercell, in the DFT code (160 atoms): 79 s on 8 vCPUs (AMD EPYC).", "r²SCAN relaxation and search for lower states, in the DFT code (161 atoms): 211 s on 8 vCPUs (AMD EPYC).", "r²SCAN relaxations and searches for lower states under strain of the perfect supercell, in the DFT code, 5 runs (160 atoms): 119 to 241 s each on 8 vCPUs (AMD EPYC).", "r²SCAN relaxations and searches for lower states under strain, in the DFT code (161 atoms): 1,389 s on 8 vCPUs (AMD EPYC).", "r²SCAN saddle search and search for lower states, in the DFT code (161 atoms): 1,165 s on 8 vCPUs (AMD EPYC).", "r²SCAN saddle searches and searches for lower states under strain, in the DFT code (161 atoms): 3,134 s on 8 vCPUs (Intel Xeon).", "HSE06 relaxation and search for lower states of the perfect supercell, in the DFT code (160 atoms): 27 s on one H200.", "HSE06 relaxation and search for lower states, in the DFT code (161 atoms): 25 s on one H200.", "HSE06 saddle search and search for lower states, in the DFT code (161 atoms): 61 s on one H200.", "PBEsol relaxation and search for lower states of the perfect supercell, in the DFT code (160 atoms): 36 s on 8 vCPUs (AMD EPYC).", "PBEsol relaxation and search for lower states, in the DFT code (161 atoms): 67 s on 8 vCPUs (AMD EPYC).", "PBEsol saddle search and search for lower states, in the DFT code (161 atoms): 215 s on 8 vCPUs (AMD EPYC)."]}